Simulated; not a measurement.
{"formula": "ZnNpF6", "space_group": "Fm-3m", "property": "refractive index and optical absorption", "method": {"name": "r²SCAN by independent particles, moved to HSE06's gap, without excitons, local fields, phonons or spin–orbit coupling", "program": "dft", "known_error": "We have no test on magnets, and in our tests on 54 other crystals with direct gaps over 1.2 eV, it missed the refractive index measured below the gap by 3% on average."}, "notes": ["Spin–orbit coupling, which is left out, splits a partly filled f shell, and may change the gap and this spectrum markedly.", "The onsets share the error of HSE06's gap. We have no test on such magnets, and in our tests on four magnetic dioxides of actinides HSE06 missed the measured gap by 0.3 eV on average.", "The remaining notes are on the crystal's structure and ground state.", "A partly filled 5f shell has several states in r²SCAN, and a calculation can end in one that is up to 0.1 eV per atom above the lowest, with another gap and another ranking of the magnetic orders.", "The ground state's moments on neptunium are the spins alone, without the orbital moments that spin–orbit coupling brings. The real moments on neptunium, and their order, may be quite different, or they may vanish.", "r²SCAN puts the filled 5f levels of neptunium too high and the empty ones too low, so the real gap may be much wider than r²SCAN's, as it was by 1.5 to 2 eV in our tests of three dioxides.", "With spin–orbit coupling a gap in r²SCAN is usually too narrow, so it needn't be nearer the real one than the gap without.", "r²SCAN can choose the wrong magnetic order, or give one to a crystal that really has none."], "caution": "Some of these results are doubtful; see the notes after them.", "values": {"refractive_index_at_long_wavelengths": 1.45, "electronic_permittivity": 2.1, "refractive_index_at_589_nm": 1.46, "abbe_number": 63, "onset_of_direct_absorption_at_1_per_μm_eV": 6.65, "onset_above_band_gap_eV": 2.43, "onset_of_direct_absorption_at_10_per_μm_eV": 6.89, "direct_absorption_at_589_nm_per_μm": 0, "efficiency_of_an_ideal_solar_cell_0.5_μm_thick_by_direct_absorption_percent": 0.0}, "structure": {"cell": {"a": 8.368}, "sites": [["Zn", "4a", 0, 0, 0], ["Np", "4b", 0.5, 0.5, 0.5], ["F", "24e", 0.2407, 0, 0]], "relaxed_in": "r²SCAN", "starting_structure": "a calculated one from the Alexandria database"}, "ground_state": {"method": "r²SCAN", "program": "dft", "energy_above_hull_meV_per_atom": 45, "magnetic_order": "ferromagnetic", "kind_of_order_is_decided_in_this_method": false}, "notes_on_the_results": {"notes": ["Every transition is moved up by 2.19 eV, which makes the least direct gap 4.24 eV, as in HSE06. The band gap in HSE06 is 4.22 eV, and without phonons nothing is absorbed between the two.", "The transition across r²SCAN's least direct gap, at L, is forbidden or nearly so: its Kane energy 2|p|²/m is under 0.01 eV. No transition at that point up to 3.0 eV higher has a mean Kane energy of 1 eV.", "Direct absorption that is under 1 per μm, but can still matter in a thick piece, begins at the least direct gap of 4.24 eV.", "Up to 11 eV, the mean ε₂, smoothed by 0.1 eV, has peaks of 1.2 at 7.1 eV, 1.1 at 8.0 eV, 2.7 at 8.8 eV and 1.1 at 9.3 eV.", "The shift exceeds the gap that it corrects, so the strength of the absorption near the edge is uncertain. Where that absorption is strong, the index is uncertain too, even at long wavelengths. In a magnet one shift for all transitions is crude, and those within an ion's own shell, which colour many such crystals, are missing. With Np, spin–orbit coupling could lower the edge by anything from almost nothing to about 1.2 eV, and no value from this spectrum is corrected for that. If p, d or f levels of Np form a band edge, spin–orbit coupling mixes them, which can brighten a weak or forbidden transition, though not one that parity forbids. r²SCAN misplaces the f levels of Np, so the transitions from or to them are unreliable.", "The remaining notes are on the crystal's structure and ground state.", "The magnetic order is undecided, since the lowest states are too close to rank with confidence."]}, "run_times": {"this_property": ["HSE06 single point, 2 runs (8 atoms, 4×4×4 k-mesh, spin-polarised): 14 to 19 s each on 16 vCPUs.", "PBEsol+U single point, 3 runs (8 atoms, 16 k-points, spin-polarised): 4 s each on 4 vCPUs (AMD EPYC), summing to 12 s.", "PBEsol+U search for the lowest filling of the orbitals (8 atoms, 16 k-points, spin-polarised, light settings): 17 s on 4 vCPUs (AMD EPYC).", "r²SCAN single point with independent-particle optics, 2 runs (8 atoms, 8×8×8 k-mesh, spin-polarised): 13 s (1 k-point for the optics, 26 empty bands) and 95 s (42 empty bands, k·p interpolation between the k-points) on 4 vCPUs (AMD EPYC).", "Together these used 18 vCPU-minutes."]}}